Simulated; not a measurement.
{"property": "hyperfine couplings of a paramagnetic defect, as ESR and ENDOR would see them", "host": "silicon", "formula": "Si", "defect": "an interstitial Mn", "symbol": "Mn_i", "charge": 2, "spin_S": "5/2", "method": "Every coupling is calculated by DFT, and not measured, in the plane-wave PAW program VASP 6.6.1 (a patched build), with the tensors as in Szász, Hornos, Marsman and Gali (Phys. Rev. B 88, 075202). Each is under its method's name: the screened hybrid HSE06; DD-PBE0, an unscreened hybrid with a share of 1/ε∞ = 0.089 of exact exchange (with ε∞ from HSE06 in our DFT code); the meta-GGA r²SCAN; or the GGA PBEsol. With less exact exchange a trapped carrier tends to spread further. The cell has 216 sites, on r²SCAN's lattice from our DFT code, with the Γ point alone, a cutoff of 400 eV and the PAW files Mn_pv and Si_GW. The starting structure and the spin came from an earlier search over sites, shapes and spins, in r²SCAN and HSE06 in our DFT code. HSE06 relaxed it at that spin, aiming at forces under 0.05 eV/Å. Each method was then made self-consistent at that one structure and spin, from HSE06's orbitals. To show the one k-point's error, which is probably smaller in the hybrids, PBEsol was also run on a 2×2×2 Monkhorst–Pack mesh. The contact term includes VASP's perturbative term for the core's polarisation at Mn, which VASP finds with a GGA's potential in every method. It leaves out the frozen core's polarisation at Si. No zero-field splitting is given, since this method can't give one for spins on heavier atoms or on separate anions. The calculation is scalar-relativistic, with no spin–orbit coupling, and so has no g shift and no orbital term. It has no vibrations either. Nuclear spins, moments and abundances are from EasySpin's table, after Stone (IAEA INDC(NDS)-0658 and 0650).", "lab_check": "For transition-metal guests' own nuclei, the method missed its check against 28 measured couplings: HSE06's median error in a coupling's size was 39%, with 8 within 30%. DD-PBE0's was 39%, r²SCAN's 51% and PBEsol's 48%. Even the 16 d³ and d⁵ ions of V to Fe, which have little orbital moment, were all too small in size in HSE06, by 30 to 57%. The 5 d⁷ and d⁸ ions of Co, Ni and Cu, whose orbital term is left out, were all too large, by 15 to 216%. For nuclei other than transition-metal guests' own, the method passed its check against 73 measured couplings of 45 centres: HSE06's median error in a coupling's size was 7%, with 65 within 30%. DD-PBE0's was 7%, r²SCAN's 10% and PBEsol's 19%. HSE06's median error in 16 measured quadrupole couplings' sizes was 8%, and 58 of 71 centres had the point group of their source's model. Signs weren't checked, and many of the measured values were read from abstracts or from others' tables. Another 8 measured centres have no finished calculation. This centre was among the measured ones, and HSE06's error in size was -42% for the coupling of Mn that it puts at 92.4 MHz.", "known_error": "In tests in HSE06 on a few centres, the largest coupling of the atom with the most spin changed by up to 7% in a cell twice as large (5 centres, in SiC, AlN, Si₃N₄ and HfO₂), by up to 3% with a higher cutoff and finer grids (9 centres), and by under 1% when relaxed further (10). In the first two of those tests, weaker couplings changed by up to 11% and 6%. All of those were at the Γ point. For five more centres in smaller cells of InGaZnO₄, In₂O₃ and ZnO, three of them at a mean-value point, the higher cutoff and finer grids changed none by over 4%. In narrower gaps the spin reaches further, and the errors are larger: for Se⁺ in Si, in PBEsol, 512 sites on a mesh changed the nearest Si's coupling by about 20%, and a weaker one by over a factor of two. Each PAW file was tested on a few small radicals or free ions, against all-electron X2C in PySCF in the same functional, with the coupling's operator by our own code. Each isotope below has VASP's error in a for the worst test with s-like spin, and for the worst with pure p or d spin, whose a comes from polarisation alone, where there was such a test. Those errors are percentages of the all-electron HSE06 value, and a positive one lies on the side away from zero. With p or d spin, much of r²SCAN's and PBEsol's difference from HSE06 in a is this error in the core's treatment, so b and the atoms' spins compare the functionals more fairly. The field gradients weren't tested in that way. Quadrupole couplings of B, Zn, Ga, Ge and In may be somewhat off. Searching 61 defects again, with three times the random moves, found a lower state at 7 of their 183 stable charges (4%).", "definitions": "Couplings are for H = S·A·I, with the state's whole spin S, and include the sign of the isotope's magnetic moment. The isotropic part a is the contact term. The axial part b is half of the dipolar principal value of largest size, so an axial tensor has a + 2b along its axis and a − b across it. At g = 2, 28.0 MHz splits a line by 1 mT. Vzz is the electric field gradient's principal value of largest size, and η is |Vxx − Vyy|/|Vzz|. In the methods other than HSE06, b and Vzz are from the principal values whose axes lie nearest to HSE06's. An atom's spin is the net spin, in electrons, of all the space that is nearer to it than to any other atom, so a vacancy's is shared among its neighbours. The parts by angular momentum are those within its PAW sphere, which misses much of a diffuse orbital and can take in some of a neighbour's. Places are in Å from the defect's middle. They and the axes are in the Cartesian frame of the primitive cell below. A small v is a vacancy.", "notes": ["Spin lies in the d shell of Mn. Except in high-spin d⁵ and octahedral d³, the missing orbital term can change its couplings by up to a factor of three, or even their sign."], "structure_in_HSE06": {"in_words": "One Mn lies between the sites, with 10 Si at 2.48 to 2.77 Å.", "atoms_as_element_x_y_z_spin": ["Mn 0.00 0.00 0.00 4.19", "Si -1.43 1.43 1.43 0.06", "Si -1.43 -1.43 -1.43 0.06", "Si 1.43 -1.43 1.43 0.06", "Si 1.43 1.43 -1.43 0.06", "Si 0.00 2.77 0.00 0.04", "Si 2.77 0.00 0.00 0.04", "Si 0.00 0.00 -2.77 0.04", "Si 0.00 0.00 2.77 0.04", "Si 0.00 -2.77 0.00 0.04", "Si -2.77 0.00 0.00 0.04"]}, "spin_on_all_atoms_by_element": {"HSE06": {"Mn": 4.19, "Si": 0.81}, "DD-PBE0": {"Mn": 3.81, "Si": 1.19}, "r²SCAN": {"Mn": 3.87, "Si": 1.13}, "PBEsol": {"Mn": 3.25, "Si": 1.74}, "PBEsol on the mesh": {"Mn": 3.49, "Si": 1.51}}, "isotopes": {"⁵⁵Mn": {"I": "5/2", "γ/2π_MHz/T": 10.529, "Q_barn": 0.33, "natural_abundance_percent": 100.0, "tests_on_radicals": {"with pure d spin": {"all_electron_a_in_HSE06_MHz": -291, "VASP's_error_percent": {"HSE06": -9, "r²SCAN": 13, "PBEsol": 0}}}}, "²⁹Si": {"I": "1/2", "γ/2π_MHz/T": -8.465, "natural_abundance_percent": 4.6832, "tests_on_radicals": {"with s-like spin": {"all_electron_a_in_HSE06_MHz": -416, "VASP's_error_percent": {"HSE06": 1, "r²SCAN": -5, "PBEsol": 2}}, "with pure p spin": {"all_electron_a_in_HSE06_MHz": -145, "VASP's_error_percent": {"HSE06": 3, "r²SCAN": -15, "PBEsol": 8}}, "VASP's_error_in_b_in_HSE06_percent": -1}}}, "about_the_shells": "No symmetry was imposed on the runs. The approximate point group has those of the crystal's operations that keep the nearby atoms within 0.07 Å (0.2 Å in a flexible network, if its bonds match), and the main spins and their couplings within 15%, in HSE06 or on a mesh if one was run. Spins and tensors are averaged over it, since the supercell and its k-point often have less symmetry than the defect. Where they split like nuclei by more than that, the group found is too low. A shell is the nuclei of one element that lie about as far from the defect's middle and whose principal values match within about 5% of the largest, by symmetry or by chance. Its values are their mean, and its place, neighbours and axis are those of one of them. Only the defect's own atoms, those with the most spin and the most strongly coupled are given, and none that lies nearly as close to the defect's image in the next cell. The values are for one frozen structure, whose spin can be gathered on fewer atoms than ESR finds. A real centre that hops or tunnels between like distortions shows their average, and one on another of the host's sites may differ.", "approximate_point_group": "Td", "shells": [{"nucleus": "⁵⁵Mn", "count": 1, "role": "the defect's own and the one with the most spin in HSE06", "place_Å": "0.00 0.00 0.00", "neighbours": "10 Si at 2.48 to 2.77 Å", "spin_on_each_atom": {"HSE06": 4.186, "DD-PBE0": 3.812, "r²SCAN": 3.866, "PBEsol": 3.255, "PBEsol on the mesh": 3.489}, "spin_in_its_sphere_in_HSE06": {"s": 0.028, "p": 0.03, "d": 4.012}, "isotropic_a_MHz": {"HSE06": -92.4, "DD-PBE0": -78.5, "r²SCAN": -49.8, "PBEsol": -68.0, "PBEsol on the mesh": -68.1}, "core's_part_of_a_in_HSE06_MHz": -206, "axial_b_MHz": {"HSE06": 0.0, "DD-PBE0": 0.0, "r²SCAN": 0.0, "PBEsol": 0.0, "PBEsol on the mesh": 0.0}, "principal_values_in_HSE06_MHz": [-92.4, -92.4, -92.4], "quadrupole_coupling_eQVzz/h_MHz": {"HSE06": 0.0, "DD-PBE0": 0.0, "r²SCAN": 0.0, "PBEsol": 0.0, "PBEsol on the mesh": 0.0}}, {"nucleus": "²⁹Si", "count": 6, "place_Å": "0.00 0.00 -2.77", "from_the_nearest_atom_with_the_most_spin_Å": 2.77, "neighbours": "4 Si at 2.36 to 2.43 Å and 1 Mn at 2.77 Å", "spin_on_each_atom": {"HSE06": 0.038, "DD-PBE0": 0.048, "r²SCAN": 0.045, "PBEsol": 0.049, "PBEsol on the mesh": 0.052}, "spin_in_its_sphere_in_HSE06": {"s": 0.002, "p": 0.013, "d": 0.002}, "isotropic_a_MHz": {"HSE06": -3.69, "DD-PBE0": -3.17, "r²SCAN": -4.1, "PBEsol": -2.41, "PBEsol on the mesh": -3.27}, "axial_b_MHz": {"HSE06": -1.1, "DD-PBE0": -1.3, "r²SCAN": -1.29, "PBEsol": -1.26, "PBEsol on the mesh": -1.25}, "principal_values_in_HSE06_MHz": [-5.9, -2.95, -2.23], "axis_of_b_in_HSE06": "0.71 0.71 0.00"}, {"nucleus": "²⁹Si", "count": 4, "place_Å": "-1.43 -1.43 -1.43", "from_the_nearest_atom_with_the_most_spin_Å": 2.48, "neighbours": "4 Si at 2.35 to 2.43 Å and 1 Mn at 2.48 Å", "spin_on_each_atom": {"HSE06": 0.056, "DD-PBE0": 0.077, "r²SCAN": 0.073, "PBEsol": 0.095, "PBEsol on the mesh": 0.094}, "spin_in_its_sphere_in_HSE06": {"s": -0.002, "p": 0.014, "d": 0.005}, "isotropic_a_MHz": {"HSE06": 3.84, "DD-PBE0": 3.81, "r²SCAN": 1.81, "PBEsol": 2.99, "PBEsol on the mesh": 2.39}, "axial_b_MHz": {"HSE06": 0.98, "DD-PBE0": 1.16, "r²SCAN": 1.21, "PBEsol": 1.2, "PBEsol on the mesh": 1.14}, "principal_values_in_HSE06_MHz": [5.8, 2.85, 2.85], "axis_of_b_in_HSE06": "0.58 0.58 0.58"}, {"nucleus": "²⁹Si", "count": 4, "place_Å": "-2.79 2.78 2.79", "from_the_nearest_atom_with_the_most_spin_Å": 4.82, "neighbours": "4 Si at 2.35 Å", "spin_on_each_atom": {"HSE06": 0.018, "DD-PBE0": 0.025, "r²SCAN": 0.023, "PBEsol": 0.028, "PBEsol on the mesh": 0.029}, "spin_in_its_sphere_in_HSE06": {"s": 0.001, "p": 0.007, "d": 0.001}, "isotropic_a_MHz": {"HSE06": -2.27, "DD-PBE0": -1.88, "r²SCAN": -2.62, "PBEsol": -1.12, "PBEsol on the mesh": -2.36}, "axial_b_MHz": {"HSE06": -0.63, "DD-PBE0": -0.81, "r²SCAN": -0.79, "PBEsol": -0.78, "PBEsol on the mesh": -0.8}, "principal_values_in_HSE06_MHz": [-3.54, -1.64, -1.64], "axis_of_b_in_HSE06": "0.58 -0.58 -0.58"}, {"nucleus": "²⁹Si", "count": 12, "place_Å": "-4.10 -1.38 1.38", "from_the_nearest_atom_with_the_most_spin_Å": 4.54, "neighbours": "4 Si at 2.35 to 2.36 Å", "spin_on_each_atom": {"HSE06": 0.006, "DD-PBE0": 0.008, "r²SCAN": 0.007, "PBEsol": 0.01, "PBEsol on the mesh": 0.011}, "spin_in_its_sphere_in_HSE06": {"s": 0.001, "p": 0.001, "d": 0.001}, "isotropic_a_MHz": {"HSE06": -1.06, "DD-PBE0": -1.26, "r²SCAN": -1.36, "PBEsol": -1.4, "PBEsol on the mesh": -1.78}, "axial_b_MHz": {"HSE06": -0.24, "DD-PBE0": -0.25, "r²SCAN": -0.23, "PBEsol": -0.23, "PBEsol on the mesh": -0.22}, "principal_values_in_HSE06_MHz": [-1.53, -0.84, -0.8], "axis_of_b_in_HSE06": "0.81 0.41 -0.41"}, {"nucleus": "²⁹Si", "count": 12, "place_Å": "-4.10 -1.35 -4.10", "from_the_nearest_atom_with_the_most_spin_Å": 5.96, "neighbours": "4 Si at 2.35 to 2.36 Å", "spin_on_each_atom": {"HSE06": 0.004, "DD-PBE0": 0.007, "r²SCAN": 0.007, "PBEsol": 0.012, "PBEsol on the mesh": 0.009}, "spin_in_its_sphere_in_HSE06": {"p": 0.002}, "isotropic_a_MHz": {"HSE06": -0.39, "DD-PBE0": -0.43, "r²SCAN": -0.6, "PBEsol": -0.41, "PBEsol on the mesh": -0.86}, "axial_b_MHz": {"HSE06": -0.17, "DD-PBE0": -0.23, "r²SCAN": -0.24, "PBEsol": -0.28, "PBEsol on the mesh": -0.22}, "principal_values_in_HSE06_MHz": [-0.73, -0.24, -0.21], "axis_of_b_in_HSE06": "0.69 -0.19 0.69"}], "agreement_between_methods": {"about": "Each is against HSE06. The overlap is 1 − Σ|s − s′|/Σ(|s| + |s′|) over all atoms, and is 1 where their spins are the same. The counts and the mean are over the shells above that have a principal value of 5 MHz or more in HSE06, and the mean is of the changes' sizes, in the principal value whose axis lies nearest to that of HSE06's largest.", "DD-PBE0": {"overlap_of_the_atoms'_spins": 0.92, "shells_with_the_same_sign_of_a": "3 of 3", "same_strongest_shell": true, "mean_change_in_the_largest_principal_value_percent": 8}, "r²SCAN": {"overlap_of_the_atoms'_spins": 0.93, "shells_with_the_same_sign_of_a": "3 of 3", "same_strongest_shell": true, "mean_change_in_the_largest_principal_value_percent": 29}, "PBEsol": {"overlap_of_the_atoms'_spins": 0.81, "shells_with_the_same_sign_of_a": "3 of 3", "same_strongest_shell": true, "mean_change_in_the_largest_principal_value_percent": 17}}, "host_crystal": {"space_group": "Fd-3m", "primitive_cell_Å": ["0.0000 2.7221 -2.7221", "-2.7221 -2.7221 0.0000", "0.0000 2.7221 2.7221"], "supercell_matrix": [[-3, -6, -3], [-3, 0, 3], [-3, 0, -3]], "nearest_image_Å": 16.3}, "run_times": ["a rough start in PBEsol or PBEsol+U, an HSE06 relaxation, and the couplings in HSE06 and then in the three other methods, and in PBEsol on a mesh, in VASP (217 atoms): 7,761 s on 32 vCPUs (AMD EPYC)."]}